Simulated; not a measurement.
{"formula": "Mg5Rh6Te", "space_group": "Cmmm", "property": "electric field gradients and quadrupole couplings", "method": {"name": "r²SCAN", "program": "dft", "known_error": "In our tests on 74 crystals, 83 quadrupole couplings of various elements lay typically 10% from the measured ones, and within 25% four times in five, though small ones can be far off."}, "notes": ["The gradients are for atoms at rest. Vzz is the tensor's principal value of largest size. A coupling is the size of eQVzz/h, for the isotope's tabulated quadrupole moment Q (Stone, IAEA, INDC(NDS)-0833, 2021). A site's number counts its element's sites in the structure's order.", "Spin–orbit coupling is left out, which can move the gradients at and beside Te. In our tests it moved some heavy elements' by next to nothing, and Bi's in Bi₂Se₃ by over half."], "caution": "Some of these results are doubtful; see the notes after them.", "structure": {"cell": {"a": 4.405, "b": 13.179, "c": 6.204}, "sites": [["Mg", "2a", 0, 0, 0], ["Mg", "4i", 0, 0.3327, 0], ["Mg", "4j", 0, 0.3262, 0.5], ["Rh", "4l", 0, 0.5, 0.2574], ["Rh", "8n", 0, 0.1627, 0.2525], ["Te", "2d", 0, 0, 0.5]], "relaxed_in": "r²SCAN", "starting_structure": "a guess, made by putting other elements into another crystal's structure, and relaxing or resizing it with learned potentials"}, "values": {"sites": {"Mg1": {"Vzz_1e21_V_per_m2": 1.21, "asymmetry": 0.26, "Vzz_axis": "along c", "isotope": "25Mg", "quadrupole_coupling_size_MHz": 5.83, "highest_NQR_line_MHz": 1.73}, "Mg2": {"Vzz_1e21_V_per_m2": 0.08, "asymmetry": 0.25, "Vzz_axis": "along b", "isotope": "25Mg", "quadrupole_coupling_size_MHz": 0.371, "highest_NQR_line_MHz": 0.11}, "Mg3": {"Vzz_1e21_V_per_m2": -0.5, "asymmetry": 0.71, "Vzz_axis": "along c", "isotope": "25Mg", "quadrupole_coupling_size_MHz": 2.39, "highest_NQR_line_MHz": 0.664}, "Rh1": {"Vzz_1e21_V_per_m2": -3.64, "asymmetry": 0.42}, "Rh2": {"Vzz_1e21_V_per_m2": 3.38, "asymmetry": 0.18}, "Te": {"Vzz_1e21_V_per_m2": -3.45, "asymmetry": 0.04}}}, "ground_state": {"method": "r²SCAN", "program": "dft", "energy_above_hull_meV_per_atom": 0, "magnetic_order": "none"}, "notes_on_the_results": {"notes": ["At Mg2, a coarser mesh of k-points changes the gradient by 17%.", "At Rh1, Rh2 and Te, a coarser mesh of k-points may change the gradient by up to a quarter, or by 0.04 × 10²¹ V/m² where it is small."]}, "run_times": {"this_property": ["r²SCAN single point with electric field gradients (12 atoms, 1,050 k-points): 11 s on 16 vCPUs (AMD EPYC).", "r²SCAN single point with electric field gradients (12 atoms, 480 k-points): 36 s on 4 vCPUs (AMD EPYC).", "Together these used 5.3 vCPU-minutes."]}}